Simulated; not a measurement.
{"formula": "Gd2MoO6", "space_group": "I4_1/acd", "property": "shifts of the vibrations at Γ with pressure", "method": {"name": "harmonic modes at Γ, from force constants by displacements in r²SCAN, in cells with 2% less and more volume, with the shape and atoms relaxed, in the same magnetic order", "program": "The DFT code, with our own scripts for the modes and their slopes", "known_error": "We haven't tested a magnet's slopes against measurement, but in 14 insulators without moments, half of 62 measured slopes, all under 10 cm⁻¹ per GPa, were met within 0.4."}, "notes": ["A Grüneisen parameter is −d ln ν/d ln V, and a slope is that times the frequency over the bulk modulus, both at zero pressure and 0 K.", "Under 50 cm⁻¹ neither a Grüneisen parameter nor a slope counts as a value, since a small error in the forces can change them much.", "In our tests, two codes' Grüneisen parameters differed by up to 0.15 for lines above 170 cm⁻¹, and mostly by up to 0.4 for those from 90 to 150, and none under 90 was compared. For a line near 90 cm⁻¹ that pressure softens fast, they were −5.9 and −4.4.", "Polar modes are taken at their transverse frequencies.", "The remaining notes are on the crystal's structure and ground state.", "The gap in r²SCAN is typically 20 to 30% too narrow, by our tests.", "r²SCAN can choose the wrong magnetic order, or give one to a crystal that really has none."], "structure": {"origin_choice": 2, "cell": {"a": 5.548, "c": 31.24}, "sites": [["Gd", "16d", 0, 0.25, 0.0373], ["Mo", "8a", 0, 0.25, 0.375], ["O", "16e", 0.2427, 0, 0.25], ["O", "32g", 0.1722, 0.0741, 0.8382]], "relaxed_in": "r²SCAN", "starting_structure": "a guess, made by putting other elements into another crystal's structure, and relaxing or resizing it with learned potentials"}, "values": {"highest_mode_slope_cm-1_per_GPa": 2.2, "highest_mode_gruneisen_parameter": 0.29, "least_gruneisen_parameter_of_modes_from_50_cm-1": -1.0, "modes": [{"frequency_cm-1": 36, "symmetry": "Eu", "allowed_in": "infrared", "gruneisen_parameter": null, "slope_cm-1_per_GPa": null, "kinetic_energy_and_motion": "Gd 68%, Mo 18%"}, {"frequency_cm-1": 62, "symmetry": "Eg", "allowed_in": "Raman", "gruneisen_parameter": -1.0, "slope_cm-1_per_GPa": -0.5, "kinetic_energy_and_motion": "Mo 65%, O 30%; shifts MoO₄ groups"}, {"frequency_cm-1": 63, "symmetry": "Eg", "allowed_in": "Raman", "gruneisen_parameter": 1.6, "slope_cm-1_per_GPa": 0.9, "kinetic_energy_and_motion": "Mo 49%, O 43%; shifts MoO₄ groups"}, {"frequency_cm-1": 71, "symmetry": "Eu", "allowed_in": "infrared", "gruneisen_parameter": 1.0, "slope_cm-1_per_GPa": 0.6, "kinetic_energy_and_motion": "Mo 49%, Gd 26%, O 25%"}, {"frequency_cm-1": 85, "symmetry": "Eu", "allowed_in": "infrared", "gruneisen_parameter": 3.6, "slope_cm-1_per_GPa": 2.5, "kinetic_energy_and_motion": "O 38%, Mo 34%, Gd 28%; shifts MoO₄ groups"}, {"frequency_cm-1": 104, "symmetry": "Eg", "allowed_in": "Raman", "gruneisen_parameter": 2.3, "slope_cm-1_per_GPa": 2.0, "kinetic_energy_and_motion": "Gd 64%, O 29%"}, {"frequency_cm-1": 105, "symmetry": "Eu", "allowed_in": "infrared", "gruneisen_parameter": 2.2, "slope_cm-1_per_GPa": 1.9, "kinetic_energy_and_motion": "Gd 65%, O 27%"}, {"frequency_cm-1": 106, "symmetry": "B2u", "allowed_in": "neither Raman nor infrared", "gruneisen_parameter": 1.6, "slope_cm-1_per_GPa": 1.4, "kinetic_energy_and_motion": "Gd 90%"}, {"frequency_cm-1": 120, "symmetry": "Eg", "allowed_in": "Raman", "gruneisen_parameter": 1.8, "slope_cm-1_per_GPa": 1.8, "kinetic_energy_and_motion": "Gd 96%"}, {"frequency_cm-1": 122, "symmetry": "Eg", "allowed_in": "Raman", "gruneisen_parameter": 2.6, "slope_cm-1_per_GPa": 2.7, "kinetic_energy_and_motion": "Gd 87%"}, {"frequency_cm-1": 130, "symmetry": "B2u", "allowed_in": "neither Raman nor infrared", "gruneisen_parameter": 6.8, "slope_cm-1_per_GPa": 7.4, "kinetic_energy_and_motion": "O 99%; turns MoO₄ groups"}, {"frequency_cm-1": 130, "symmetry": "A1g", "allowed_in": "Raman", "gruneisen_parameter": 6.8, "slope_cm-1_per_GPa": 7.4, "kinetic_energy_and_motion": "O 100%; turns MoO₄ groups"}, {"frequency_cm-1": 131, "symmetry": "A2g", "allowed_in": "neither Raman nor infrared", "gruneisen_parameter": 1.7, "slope_cm-1_per_GPa": 1.9, "kinetic_energy_and_motion": "Gd 99%"}, {"frequency_cm-1": 131, "symmetry": "B1u", "allowed_in": "neither Raman nor infrared", "gruneisen_parameter": 1.7, "slope_cm-1_per_GPa": 1.8, "kinetic_energy_and_motion": "Gd 99%"}, {"frequency_cm-1": 132, "symmetry": "B2g", "allowed_in": "Raman", "gruneisen_parameter": 1.6, "slope_cm-1_per_GPa": 1.8, "kinetic_energy_and_motion": "Gd 99%"}, {"frequency_cm-1": 132, "symmetry": "B1g", "allowed_in": "Raman", "gruneisen_parameter": 1.2, "slope_cm-1_per_GPa": 1.4, "kinetic_energy_and_motion": "Mo 48%, Gd 27%, O 25%; shifts MoO₄ groups"}, {"frequency_cm-1": 132, "symmetry": "A1u", "allowed_in": "neither Raman nor infrared", "gruneisen_parameter": 1.6, "slope_cm-1_per_GPa": 1.8, "kinetic_energy_and_motion": "Gd 99%"}, {"frequency_cm-1": 133, "symmetry": "Eu", "allowed_in": "infrared", "gruneisen_parameter": 0.7, "slope_cm-1_per_GPa": 0.8, "kinetic_energy_and_motion": "O 55%, Gd 34%"}, {"frequency_cm-1": 136, "symmetry": "Eg", "allowed_in": "Raman", "gruneisen_parameter": 0.1, "slope_cm-1_per_GPa": 0.1, "kinetic_energy_and_motion": "O 55%, Gd 39%"}, {"frequency_cm-1": 151, "symmetry": "A2u", "allowed_in": "infrared", "gruneisen_parameter": 3.0, "slope_cm-1_per_GPa": 3.8, "kinetic_energy_and_motion": "Mo 38%, Gd 34%, O 28%; shifts MoO₄ groups"}, {"frequency_cm-1": 189, "symmetry": "B2g", "allowed_in": "Raman", "gruneisen_parameter": 1.57, "slope_cm-1_per_GPa": 2.5, "kinetic_energy_and_motion": "Mo 69%, O 30%; shifts MoO₄ groups"}, {"frequency_cm-1": 195, "symmetry": "Eu", "allowed_in": "infrared", "gruneisen_parameter": 1.07, "slope_cm-1_per_GPa": 1.8, "kinetic_energy_and_motion": "Gd 97%"}, {"frequency_cm-1": 197, "symmetry": "Eg", "allowed_in": "Raman", "gruneisen_parameter": 1.04, "slope_cm-1_per_GPa": 1.7, "kinetic_energy_and_motion": "Gd 98%"}, {"frequency_cm-1": 199, "symmetry": "A1g", "allowed_in": "Raman", "gruneisen_parameter": 1.18, "slope_cm-1_per_GPa": 2.0, "kinetic_energy_and_motion": "Gd 98%"}, {"frequency_cm-1": 202, "symmetry": "A1u", "allowed_in": "neither Raman nor infrared", "gruneisen_parameter": 1.34, "slope_cm-1_per_GPa": 2.3, "kinetic_energy_and_motion": "Mo 76%, O 24%; shifts MoO₄ groups"}, {"frequency_cm-1": 219, "symmetry": "B1g", "allowed_in": "Raman", "gruneisen_parameter": 1.25, "slope_cm-1_per_GPa": 2.3, "kinetic_energy_and_motion": "Gd 69%, Mo 23%"}, {"frequency_cm-1": 236, "symmetry": "Eu", "allowed_in": "infrared", "gruneisen_parameter": 2.18, "slope_cm-1_per_GPa": 4.3, "kinetic_energy_and_motion": "O 95%; turns MoO₄ groups"}, {"frequency_cm-1": 237, "symmetry": "Eg", "allowed_in": "Raman", "gruneisen_parameter": 2.12, "slope_cm-1_per_GPa": 4.2, "kinetic_energy_and_motion": "O 96%; turns MoO₄ groups"}, {"frequency_cm-1": 247, "symmetry": "A2u", "allowed_in": "infrared", "gruneisen_parameter": 1.19, "slope_cm-1_per_GPa": 2.5, "kinetic_energy_and_motion": "O 100%; bends MoO₄ groups"}, {"frequency_cm-1": 248, "symmetry": "B1g", "allowed_in": "Raman", "gruneisen_parameter": 1.14, "slope_cm-1_per_GPa": 2.4, "kinetic_energy_and_motion": "O 100%; bends MoO₄ groups"}, {"frequency_cm-1": 285, "symmetry": "A2u", "allowed_in": "infrared", "gruneisen_parameter": -0.82, "slope_cm-1_per_GPa": -2.0, "kinetic_energy_and_motion": "O 84%, Mo 16%; bends MoO₄ groups"}, {"frequency_cm-1": 293, "symmetry": "A2g", "allowed_in": "neither Raman nor infrared", "gruneisen_parameter": 2.37, "slope_cm-1_per_GPa": 5.8, "kinetic_energy_and_motion": "O 100%; turns MoO₄ groups"}, {"frequency_cm-1": 295, "symmetry": "B1u", "allowed_in": "neither Raman nor infrared", "gruneisen_parameter": 2.49, "slope_cm-1_per_GPa": 6.2, "kinetic_energy_and_motion": "O 100%; turns MoO₄ groups"}, {"frequency_cm-1": 295, "symmetry": "B1g", "allowed_in": "Raman", "gruneisen_parameter": -0.28, "slope_cm-1_per_GPa": -0.7, "kinetic_energy_and_motion": "O 93%; bends MoO₄ groups"}, {"frequency_cm-1": 299, "symmetry": "B2u", "allowed_in": "neither Raman nor infrared", "gruneisen_parameter": 1.99, "slope_cm-1_per_GPa": 5.0, "kinetic_energy_and_motion": "O 100%; stretches Gd–O"}, {"frequency_cm-1": 300, "symmetry": "A2u", "allowed_in": "infrared", "gruneisen_parameter": 1.93, "slope_cm-1_per_GPa": 4.9, "kinetic_energy_and_motion": "O 100%; stretches Gd–O"}, {"frequency_cm-1": 303, "symmetry": "Eu", "allowed_in": "infrared", "gruneisen_parameter": 1.95, "slope_cm-1_per_GPa": 5.0, "kinetic_energy_and_motion": "O 93%; stretches Gd–O"}, {"frequency_cm-1": 306, "symmetry": "A2g", "allowed_in": "neither Raman nor infrared", "gruneisen_parameter": 0.32, "slope_cm-1_per_GPa": 0.8, "kinetic_energy_and_motion": "O 100%; bends MoO₄ groups"}, {"frequency_cm-1": 307, "symmetry": "A1g", "allowed_in": "Raman", "gruneisen_parameter": 1.84, "slope_cm-1_per_GPa": 4.8, "kinetic_energy_and_motion": "O 99%; stretches Gd–O"}, {"frequency_cm-1": 312, "symmetry": "B1g", "allowed_in": "Raman", "gruneisen_parameter": 1.43, "slope_cm-1_per_GPa": 3.8, "kinetic_energy_and_motion": "O 97%; stretches Gd–O"}, {"frequency_cm-1": 327, "symmetry": "B1u", "allowed_in": "neither Raman nor infrared", "gruneisen_parameter": 0.09, "slope_cm-1_per_GPa": 0.2, "kinetic_energy_and_motion": "O 100%; bends MoO₄ groups"}, {"frequency_cm-1": 330, "symmetry": "Eu", "allowed_in": "infrared", "gruneisen_parameter": 1.78, "slope_cm-1_per_GPa": 5.0, "kinetic_energy_and_motion": "O 89%; stretches Gd–O"}, {"frequency_cm-1": 336, "symmetry": "Eg", "allowed_in": "Raman", "gruneisen_parameter": 1.47, "slope_cm-1_per_GPa": 4.2, "kinetic_energy_and_motion": "O 98%; stretches Gd–O"}, {"frequency_cm-1": 345, "symmetry": "Eg", "allowed_in": "Raman", "gruneisen_parameter": 1.1, "slope_cm-1_per_GPa": 3.2, "kinetic_energy_and_motion": "O 84%, Mo 16%; bends MoO₄ groups"}, {"frequency_cm-1": 349, "symmetry": "Eu", "allowed_in": "infrared", "gruneisen_parameter": 1.14, "slope_cm-1_per_GPa": 3.4, "kinetic_energy_and_motion": "O 86%; bends MoO₄ groups"}, {"frequency_cm-1": 349, "symmetry": "B2g", "allowed_in": "Raman", "gruneisen_parameter": 1.05, "slope_cm-1_per_GPa": 3.1, "kinetic_energy_and_motion": "O 92%; stretches Gd–O"}, {"frequency_cm-1": 363, "symmetry": "Eu", "allowed_in": "infrared", "gruneisen_parameter": 1.56, "slope_cm-1_per_GPa": 4.8, "kinetic_energy_and_motion": "O 95%; stretches Gd–O"}, {"frequency_cm-1": 370, "symmetry": "A2g", "allowed_in": "neither Raman nor infrared", "gruneisen_parameter": 0.99, "slope_cm-1_per_GPa": 3.1, "kinetic_energy_and_motion": "O 100%"}, {"frequency_cm-1": 396, "symmetry": "B2g", "allowed_in": "Raman", "gruneisen_parameter": 1.3, "slope_cm-1_per_GPa": 4.3, "kinetic_energy_and_motion": "O 100%; bends MoO₄ groups"}, {"frequency_cm-1": 396, "symmetry": "A1u", "allowed_in": "neither Raman nor infrared", "gruneisen_parameter": 1.29, "slope_cm-1_per_GPa": 4.3, "kinetic_energy_and_motion": "O 100%; bends MoO₄ groups"}, {"frequency_cm-1": 400, "symmetry": "Eg", "allowed_in": "Raman", "gruneisen_parameter": 1.22, "slope_cm-1_per_GPa": 4.1, "kinetic_energy_and_motion": "O 98%; bends MoO₄ groups"}, {"frequency_cm-1": 407, "symmetry": "Eu", "allowed_in": "infrared", "gruneisen_parameter": 1.21, "slope_cm-1_per_GPa": 4.1, "kinetic_energy_and_motion": "O 97%"}, {"frequency_cm-1": 443, "symmetry": "B2u", "allowed_in": "neither Raman nor infrared", "gruneisen_parameter": 0.48, "slope_cm-1_per_GPa": 1.8, "kinetic_energy_and_motion": "O 99%; bends MoO₄ groups"}, {"frequency_cm-1": 443, "symmetry": "A1g", "allowed_in": "Raman", "gruneisen_parameter": 0.48, "slope_cm-1_per_GPa": 1.8, "kinetic_energy_and_motion": "O 99%; bends MoO₄ groups"}, {"frequency_cm-1": 455, "symmetry": "A1u", "allowed_in": "neither Raman nor infrared", "gruneisen_parameter": 0.62, "slope_cm-1_per_GPa": 2.4, "kinetic_energy_and_motion": "O 94%; bends MoO₄ groups"}, {"frequency_cm-1": 457, "symmetry": "B2g", "allowed_in": "Raman", "gruneisen_parameter": 0.64, "slope_cm-1_per_GPa": 2.5, "kinetic_energy_and_motion": "O 95%; bends MoO₄ groups"}, {"frequency_cm-1": 476, "symmetry": "A2u", "allowed_in": "infrared", "gruneisen_parameter": 0.93, "slope_cm-1_per_GPa": 3.7, "kinetic_energy_and_motion": "O 93%; stretches Gd–O"}, {"frequency_cm-1": 501, "symmetry": "Eg", "allowed_in": "Raman", "gruneisen_parameter": 1.32, "slope_cm-1_per_GPa": 5.6, "kinetic_energy_and_motion": "O 100%; stretches Gd–O"}, {"frequency_cm-1": 504, "symmetry": "Eg", "allowed_in": "Raman", "gruneisen_parameter": 1.31, "slope_cm-1_per_GPa": 5.6, "kinetic_energy_and_motion": "O 100%; stretches Gd–O"}, {"frequency_cm-1": 565, "symmetry": "B2u", "allowed_in": "neither Raman nor infrared", "gruneisen_parameter": 0.92, "slope_cm-1_per_GPa": 4.4, "kinetic_energy_and_motion": "O 92%; stretches Gd–O"}, {"frequency_cm-1": 589, "symmetry": "A1u", "allowed_in": "neither Raman nor infrared", "gruneisen_parameter": 1.03, "slope_cm-1_per_GPa": 5.1, "kinetic_energy_and_motion": "O 99%; stretches Gd–O"}, {"frequency_cm-1": 590, "symmetry": "B1u", "allowed_in": "neither Raman nor infrared", "gruneisen_parameter": 1.02, "slope_cm-1_per_GPa": 5.1, "kinetic_energy_and_motion": "O 100%; stretches Gd–O"}, {"frequency_cm-1": 592, "symmetry": "B2g", "allowed_in": "Raman", "gruneisen_parameter": 1.0, "slope_cm-1_per_GPa": 5.0, "kinetic_energy_and_motion": "O 99%; stretches Gd–O"}, {"frequency_cm-1": 592, "symmetry": "A2g", "allowed_in": "neither Raman nor infrared", "gruneisen_parameter": 1.01, "slope_cm-1_per_GPa": 5.0, "kinetic_energy_and_motion": "O 100%; stretches Gd–O"}, {"frequency_cm-1": 741, "symmetry": "A1u", "allowed_in": "neither Raman nor infrared", "gruneisen_parameter": 0.32, "slope_cm-1_per_GPa": 2.0, "kinetic_energy_and_motion": "O 82%, Mo 18%; stretches Mo–O antisymmetrically"}, {"frequency_cm-1": 742, "symmetry": "B2g", "allowed_in": "Raman", "gruneisen_parameter": 0.34, "slope_cm-1_per_GPa": 2.1, "kinetic_energy_and_motion": "O 82%, Mo 18%; stretches Mo–O antisymmetrically"}, {"frequency_cm-1": 751, "symmetry": "Eu", "allowed_in": "infrared", "gruneisen_parameter": 0.32, "slope_cm-1_per_GPa": 2.0, "kinetic_energy_and_motion": "O 85%; stretches Mo–O antisymmetrically"}, {"frequency_cm-1": 751, "symmetry": "Eg", "allowed_in": "Raman", "gruneisen_parameter": 0.32, "slope_cm-1_per_GPa": 2.0, "kinetic_energy_and_motion": "O 85%; stretches Mo–O antisymmetrically"}, {"frequency_cm-1": 793, "symmetry": "Eu", "allowed_in": "infrared", "gruneisen_parameter": 0.31, "slope_cm-1_per_GPa": 2.1, "kinetic_energy_and_motion": "O 76%, Mo 24%; stretches Mo–O antisymmetrically"}, {"frequency_cm-1": 793, "symmetry": "Eg", "allowed_in": "Raman", "gruneisen_parameter": 0.31, "slope_cm-1_per_GPa": 2.1, "kinetic_energy_and_motion": "O 76%, Mo 24%; stretches Mo–O antisymmetrically"}, {"frequency_cm-1": 851, "symmetry": "A2u", "allowed_in": "infrared", "gruneisen_parameter": 0.36, "slope_cm-1_per_GPa": 2.6, "kinetic_energy_and_motion": "O 76%, Mo 24%; stretches Mo–O antisymmetrically"}, {"frequency_cm-1": 854, "symmetry": "A1g", "allowed_in": "Raman", "gruneisen_parameter": 0.17, "slope_cm-1_per_GPa": 1.2, "kinetic_energy_and_motion": "O 100%; stretches Mo–O symmetrically"}, {"frequency_cm-1": 855, "symmetry": "B2u", "allowed_in": "neither Raman nor infrared", "gruneisen_parameter": 0.17, "slope_cm-1_per_GPa": 1.2, "kinetic_energy_and_motion": "O 100%; stretches Mo–O symmetrically"}, {"frequency_cm-1": 879, "symmetry": "B1u", "allowed_in": "neither Raman nor infrared", "gruneisen_parameter": 0.28, "slope_cm-1_per_GPa": 2.1, "kinetic_energy_and_motion": "O 100%; stretches Mo–O symmetrically"}, {"frequency_cm-1": 880, "symmetry": "A2g", "allowed_in": "neither Raman nor infrared", "gruneisen_parameter": 0.28, "slope_cm-1_per_GPa": 2.1, "kinetic_energy_and_motion": "O 100%; stretches Mo–O symmetrically"}, {"frequency_cm-1": 915, "symmetry": "B1g", "allowed_in": "Raman", "gruneisen_parameter": 0.29, "slope_cm-1_per_GPa": 2.2, "kinetic_energy_and_motion": "O 76%, Mo 24%; stretches Mo–O antisymmetrically"}], "bulk_modulus_GPa": 119, "percent_change_of_axes_for_1_percent_of_volume": {"a": 0.38, "c": 0.24}}, "ground_state": {"method": "r²SCAN", "program": "dft", "energy_above_hull_meV_per_atom": 9, "magnetic_order": "antiferromagnetic"}, "notes_on_the_results": {"notes": ["A separate calculation of its harmonic spectrum, by frozen waves, found no imaginary mode at its own wavevectors.", "The remaining notes are on the crystal's structure and ground state.", "The crystal lies 9 meV per atom above another structure of this formula, one from the Materials Project in space group C2/c."]}, "run_times": {"this_property": ["r²SCAN relaxation in a fixed cell, 5 runs (36 atoms, 100 k-points, spin-polarised): from 57 s (1 step) to 2.8 min (5 steps) on 16 vCPUs (AMD EPYC), summing to 8.0 min.", "r²SCAN finite-difference Γ-point phonons with their ground state, 3 runs (36 atoms, 49 k-points, spin-polarised): 30 to 43 min each on 16 vCPUs (Intel Xeon), summing to 1.9 h.", "Together these used 32 vCPU-hours."]}}